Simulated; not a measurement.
{"formula": "Y4BBr6", "space_group": "Pbam", "property": "plasma frequency and Fermi velocity", "method": {"name": "r²SCAN+rVV10", "program": "The DFT code and BoltzTraP2 26.3.1", "known_error": "In our tests on 28 metals, its plasma frequencies missed the measured ones by 13% in the median and were mostly too high, most of all in the magnets Fe and FeSn, at 1.7 and 2.6 times the measured."}, "notes": ["BoltzTraP2 interpolated the bands from 153 irreducible k-points. The sums over the Fermi surface are at 300 K, without spin–orbit coupling. The plasma frequency is Drude's, unscreened. All electrons are taken to have one mean free path λ, which isn't calculated. Correlations that make electrons heavier are left out."], "caution": "Some of these results are doubtful; see the notes after them.", "values": {"plasma_frequency_eV": 1.49, "rms_fermi_velocity_1e5_m_per_s": 3.1, "resistivity_times_mean_free_path_1e-16_ohm_m2": 70.2, "lowest_plasma_frequency_eV": 0.48, "highest_plasma_frequency_eV": 2.49, "resistivity_times_mean_free_path_along_best_axis_1e-16_ohm_m2": 26.3, "resistivity_times_mean_free_path_along_worst_axis_1e-16_ohm_m2": 468}, "structure": {"cell": {"a": 12.898, "b": 13.478, "c": 3.936}, "sites": [["Y", "4g", 0.1217, 0.1481, 0], ["Y", "4h", 0.1057, 0.9205, 0.5], ["B", "2a", 0, 0, 0], ["Br", "4g", 0.2402, 0.8236, 0], ["Br", "4h", 0.0126, 0.2635, 0.5], ["Br", "4h", 0.2354, 0.5743, 0.5]], "relaxed_in": "r²SCAN+rVV10", "starting_structure": "a guess, made by putting other elements into another crystal's structure, and relaxing or resizing it with learned potentials"}, "ground_state": {"method": "r²SCAN+rVV10", "program": "dft", "energy_above_hull_meV_per_atom": 6, "magnetic_order": "none"}, "notes_on_the_results": {"notes": ["The plasma frequency is 2.49 eV along c, 0.54 along b and 0.48 along a, with a root mean square of 1.49. On their own k-mesh, these sums have 0.28 states per eV and atom at the Fermi level.", "The resistivity times λ is 26.3 × 10⁻¹⁶ Ω m² along c, 385 along b and 468 along a, with a harmonic mean of 70.2.", "Its free electrons move almost only along one direction. Such a metal often opens a gap by a Peierls distortion, which needs a larger cell or less symmetry than the relaxation allows.", "The remaining notes are on the crystal's structure and ground state.", "The crystal lies 6 meV per atom above another structure of this formula, a measured one (COD 8103478) in space group C2/c."]}, "run_times": {"this_property": ["r²SCAN+rVV10 single point with band energies, 5 runs (22 atoms, 90 k-points): from 34 s (bands at 28 k-points) to 1.7 min (bands at 320 k-points) on 16 vCPUs (Intel Xeon), summing to 5.0 min.", "BoltzTraP2, band interpolation and Boltzmann transport, 3 runs (22 atoms, 4 bands): from 2 s (28 irreducible k-points) to 2 s (153 irreducible k-points) on 4 vCPUs (AMD EPYC), summing to 6 s.", "Together these used 81 vCPU-minutes."]}}